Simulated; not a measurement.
{"formula": "Er2Si2O7", "space_group": "C2/m", "property": "Seebeck coefficient against doping and temperature", "of": {"carriers": "holes"}, "method": {"name": "Boltzmann equation at a constant relaxation time, on HSE06's bands without spin–orbit coupling, as our own script fitted them to its levels and r²SCAN's", "program": "Our DFT code and BoltzTraP2 26.3.1", "known_error": "In our only tests with gaps over 1 eV in r²SCAN, on three oxides and TiCoSb, whose gaps reach 2.2 eV, it fell short of all 14 measured coefficients, typically by a third. Those tests were with spin–orbit coupling."}, "notes": ["BoltzTraP2 interpolated the bands from 206 k-points that symmetry leaves distinct, and misses further points near the edges by about 1 meV.", "Each mass is that of one parabolic band with as many holes and the same conductivity or Seebeck coefficient.", "The values without an axis are for grains of all orientations side by side. In so low a symmetry the axes are the conductivity's principal ones, which are found anew at each doping and temperature.", "While one sign of carrier conducts, the coefficient depends on how the relaxation time changes with energy, and not on its length. The second set of values has scattering in proportion to the density of states, which in doped crystals missed measurements by more, nearly always falling short, and sometimes had the wrong sign.", "Doping only moves the Fermi level in the static crystal's bands, which is crude at 10²¹ per cm³. Phonon drag and polarons are left out, and whether the crystal can be so doped or so heated isn't calculated.", "The remaining notes are on the crystal's structure and ground state.", "Er is calculated as trivalent, with its 4f electrons held in the core, so their moment and levels are left out. Its PAW file is pslibrary's, regenerated with an added f projector that was set by agreement with VASP.", "The gap in r²SCAN is usually too narrow, but the 4f levels that are left out, above all Pr's and Tb's, can really lie inside a wide gap, and make the real one narrower still."], "caution": "Some of these results are doubtful; see the notes after them.", "values": {"net_doping_per_cm3": [1e+18, 1e+19, 1e+20, 1e+21], "seebeck_coefficient_microvolt_per_K": {"300 K": [687, 489, 295, 126], "600 K": [791, 593, 396, 208], "900 K": [843, 645, 447, 252]}, "seebeck_coefficient_with_scattering_by_density_of_states_microvolt_per_K": {"300 K": [611, 413, 221, 56], "600 K": [717, 518, 322, 137], "900 K": [782, 584, 386, 195]}, "seebeck_coefficient_by_axis_microvolt_per_K": {"best conducting": {"300 K": [673, 475, 282, 126], "600 K": [783, 585, 388, 200], "900 K": [828, 630, 432, 236]}, "second": {"300 K": [711, 513, 316, 129], "600 K": [804, 605, 408, 218], "900 K": [857, 659, 461, 267]}, "third": {"300 K": [698, 500, 304, 121], "600 K": [797, 599, 401, 214], "900 K": [857, 659, 461, 268]}}, "conductivity_over_relaxation_time_1e18_per_ohm_m_s": {"300 K": [0.0096, 0.095, 0.94, 8.0], "600 K": [0.0063, 0.063, 0.63, 5.6], "900 K": [0.0046, 0.046, 0.46, 4.3]}, "conductivity_over_relaxation_time_by_axis_1e18_per_ohm_m_s": {"best conducting": {"300 K": [0.016, 0.16, 1.5, 12], "600 K": [0.0098, 0.098, 0.97, 8.6], "900 K": [0.0068, 0.068, 0.67, 6.2]}, "second": {"300 K": [0.0065, 0.065, 0.66, 6.4], "600 K": [0.0049, 0.049, 0.49, 4.5], "900 K": [0.0038, 0.038, 0.38, 3.6]}, "third": {"300 K": [0.0061, 0.061, 0.61, 5.3], "600 K": [0.0043, 0.043, 0.42, 3.8], "900 K": [0.0033, 0.033, 0.32, 3.0]}}, "fermi_level_below_the_valence_band_top_eV": {"300 K": [-0.14, -0.08, -0.02, 0.06], "600 K": [-0.35, -0.23, -0.11, 0.02], "900 K": [-0.59, -0.42, -0.24, -0.05]}, "conductivity_mass_in_electron_masses": {"300 K": [2.9, 3.0, 3.0, 3.5], "600 K": [4.4, 4.5, 4.5, 5.0], "900 K": [6.1, 6.1, 6.1, 6.6]}, "seebeck_mass_in_electron_masses": {"300 K": [4.5, 4.5, 4.5, 4.8], "600 K": [5.0, 5.0, 5.0, 5.1], "900 K": [5.0, 5.0, 5.0, 5.0]}, "highest_power_factor_over_relaxation_time_1e10_W_per_m_K2_s": {"300 K": 13, "600 K": 24, "900 K": 27}, "doping_at_that_power_factor_per_cm3": {"300 K": 7e+20, "600 K": 1e+21, "900 K": 1e+21}, "seebeck_coefficient_at_that_power_factor_microvolt_per_K": {"300 K": 150, "600 K": 208, "900 K": 252}, "gap_of_these_bands_eV": 6.59}, "structure": {"cell": {"a": 6.809, "b": 8.89, "c": 4.724, "beta": 101.92}, "sites": [["Er", "4g", 0, 0.3069, 0], ["Si", "4i", 0.2195, 0, 0.4122], ["O", "2c", 0, 0, 0.5], ["O", "4i", 0.3826, 0, 0.7155], ["O", "8j", 0.2366, 0.1505, 0.2209]], "relaxed_in": "r²SCAN", "starting_structure": "a calculated one from the Materials Project"}, "ground_state": {"method": "r²SCAN", "program": "our DFT code", "energy_above_hull_meV_per_atom": 0, "magnetic_order_without_4f_moments": "none"}, "notes_on_the_results": {"notes": ["The bands are r²SCAN's, corrected by a fit to HSE06's own levels at 62 k-points. Near the edges the fit misses a point that is left out of it by about 2 meV, on average.", "The bands have a gap of 6.59 eV, against a gap of 5.44 eV in r²SCAN. The 4f electrons of Er are held in the core. That leaves out their moments, which would scatter the carriers, and their levels, which may lie in the gap and trap them.", "Within 0.3 eV of their top, the valence bands have maxima at Γ (one valley), at the zone-boundary point k = (0, 0, 0.5) (one valley, 0.03 eV lower), at the zone-boundary point k = (0.5, 0.5, −0.5) (2 valleys, 0.14 eV lower), at a point near k = (0, 0.28, 0.5) (one valley, 0.17 eV lower) and further off at other points. Here k is in the reciprocal axes of the conventional cell. Valleys with a barrier of under 15 meV between them count as one.", "These bands leave out spin–orbit coupling, which our DFT code can't give with the PAW files that we made to hold 4f in the core. It would change the coefficient wherever it splits or moves a band's edge. In VASP's r²SCAN, the bands have a gap of 5.45 eV with it, and a gap of 5.45 eV without.", "The highest power factor is sought among the dopings of 10¹⁷ to 10²¹ per cm³ that give the coefficient the carriers' own sign, and leave the Fermi level within 0.5 eV of the gap. At 600 and 900 K it is still rising at one of those limits."]}, "run_times": {"this_property": ["Our DFT code, r²SCAN single point with band energies, 5 runs (11 atoms, 75 k-points): from 7 s (bands at 40 k-points) to 21 s (bands at 89 k-points) on 4 vCPUs, summing to 73 s.", "Gaussian-process model of a hybrid's correction to the bands, 3 runs: 1 s each on 4 vCPUs (AMD EPYC), summing to 3 s.", "Our DFT code, HSE06 single point with band energies, 2 runs (11 atoms, 36 k-points, light settings): 1.9 min (bands at 28 k-points) and 2.0 min (bands at 20 k-points) on 16 vCPUs (Intel Xeon).", "BoltzTraP2, band interpolation and Boltzmann transport (11 atoms, 9 bands, 206 irreducible k-points): 4 s on 4 vCPUs (AMD EPYC).", "BoltzTraP2, band interpolation and search for valleys (11 atoms, 9 bands, 206 irreducible k-points): 2 s on 4 vCPUs (AMD EPYC).", "Together these used 67 vCPU-minutes."]}}